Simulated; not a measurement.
{"formula": "Mg3ReN4", "space_group": "Pmn2_1", "property": "refractive index and optical absorption", "method": {"name": "r²SCAN by independent particles, moved to HSE06's gap, without excitons, local fields, phonons or spin–orbit coupling", "program": "dft", "known_error": "In our test on PbTe, whose gap spin–orbit coupling nearly closes, this method falsely made it a solar cell of 28% efficiency."}, "notes": ["Spin–orbit coupling, which is left out, may change the gap and this spectrum.", "The onsets share the error of HSE06's gap. In our one test on a magnet of a 4d or 5d metal HSE06's gap was about 2 eV wider than the measured one, and in 44 magnetic insulators of 3d metals it missed by 0.7 eV on average.", "Coordinates of k are in the reciprocal axes of the conventional cell.", "The remaining notes are on the crystal's structure and ground state.", "The magnetic orders were compared without spin–orbit coupling, which is strong on Re, and can change which is lowest.", "r²SCAN can choose the wrong magnetic order, or give one to a crystal that really has none."], "caution": "Some of these results are doubtful; see the notes after them.", "values": {"refractive_index_at_long_wavelengths": 3.21, "electronic_permittivity": 10.3, "refractive_index_at_589_nm": 1.63, "refractive_index_at_589_nm_by_polarisation": {"along a": 1.29, "along b": 1.69, "along c": 1.86}, "birefringence_at_long_wavelengths": 0.275, "birefringence_at_589_nm": 0.571, "abbe_number": null, "onset_of_direct_absorption_at_1_per_μm_eV": 1.08, "onset_above_band_gap_eV": 0.13, "onset_of_direct_absorption_at_10_per_μm_eV": 1.11, "direct_absorption_at_589_nm_per_μm": 6.3, "efficiency_of_an_ideal_solar_cell_0.5_μm_thick_by_direct_absorption_percent": 27.1}, "structure": {"cell": {"a": 6.751, "b": 5.786, "c": 5.269}, "sites": [["Mg", "2a", 0, 0.1558, 0], ["Mg", "4b", 0.2475, 0.3343, 0.4983], ["Re", "2a", 0, 0.8303, 0.4915], ["N", "2a", 0, 0.1379, 0.5989], ["N", "2a", 0, 0.8176, 0.1393], ["N", "4b", 0.2313, 0.6835, 0.5984]], "relaxed_in": "r²SCAN", "starting_structure": "a calculated one from the Open Quantum Materials Database"}, "ground_state": {"method": "r²SCAN", "program": "dft", "energy_above_hull_meV_per_atom": 16, "magnetic_order": "ferromagnetic"}, "notes_on_the_results": {"notes": ["Spin–orbit coupling takes much of r²SCAN's gap, so this spectrum, which lacks it, may be far from the real one.", "Every transition is moved up by 0.92 eV, which makes the least direct gap 1.08 eV, as in HSE06. The band gap in HSE06 is 0.96 eV, and without phonons nothing is absorbed between the two.", "The transition across r²SCAN's least direct gap, at a point near k = (0.48, 0.21, 0.13), is weak: its Kane energy 2|p|²/m is 0.16 eV, as a mean over polarisations (0.00 along a, 0.26 along b and 0.23 along c). No transition at that point up to 3.0 eV higher has a mean Kane energy of 1 eV. But absorption is strong just above that gap, so the transition across the least direct gap doesn't describe the edge.", "The polarisations' onsets lie close together: their spread, from where one reaches 1 per μm to where all do, is 0.04 eV.", "Up to 8 eV, the mean ε₂, smoothed by 0.1 eV, has peaks of 29 at 1.3 eV, 1.3 at 2.7 eV, 5.2 at 5.3 eV and 6.8 at 7.1 eV.", "Light of 589 nm lies above the direct gap, so the index there is the real part of a complex one, which we haven't tested and which can change fast with the wavelength. The mean index rises by 0.8176 from 656 to 486 nm, for an Abbe number of 0.8, which doesn't count, since the crystal absorbs at or near those wavelengths.", "Sunlight (AM1.5G) offers 50.7 mA/cm² above the band gap of 0.96 eV, of which a film 500 nm thick on a mirror, with no reflection at its front, absorbs 44.3 by direct transitions. With only the radiative loss of a perfect absorber with that gap, a film's efficiency would be 27.1%. That is as uncertain as the absorption near the edge.", "The shift exceeds the gap that it corrects, so the strength of the absorption near the edge is uncertain. Where that absorption is strong, the index is uncertain too, even at long wavelengths. In a magnet one shift for all transitions is crude, and those within an ion's own shell, which colour many such crystals, are missing. If p, d or f levels of Re form a band edge, spin–orbit coupling mixes them, which can brighten a weak or forbidden transition, though not one that parity forbids.", "HSE06 can hold up moments and open a false gap in a compound of a 4d or 5d metal that is really a metal, as many ruthenates and molybdates are.", "The remaining notes are on the crystal's structure and ground state.", "Calculated moments can open a gap as narrow as this crystal's in one that is really a metal, as r²SCAN's do in TaSe₂, though a real gap may also be wider."]}, "run_times": {"this_property": ["HSE06 single point with band energies (16 atoms, 36 k-points, bands at 10 k-points, spin-polarised): 53 s on 16 vCPUs (AMD EPYC).", "PBEsol+U single point, 2 runs (16 atoms, 3×3×3 k-mesh, spin-polarised): 7 s each on 4 vCPUs (AMD EPYC).", "PBEsol+U search for the lowest filling of the orbitals (16 atoms, 3×3×3 k-mesh, spin-polarised, light settings): 81 s on 4 vCPUs (AMD EPYC).", "HSE06 single point with band energies (16 atoms, 36 k-points, bands at 10 k-points, spin-polarised): 3.2 min on 16 vCPUs (Intel Xeon).", "r²SCAN single point with independent-particle optics (16 atoms, 480 k-points, 240-point k-mesh for the optics, 122 bands, k·p interpolation between the k-points, spin-polarised): 1.8 min on 16 vCPUs (Intel Xeon).", "r²SCAN single point with independent-particle optics (16 atoms, 480 k-points, 1 k-point for the optics, 29 empty bands, spin-polarised): 56 s on 16 vCPUs (AMD EPYC).", "Together these used 1.9 vCPU-hours."]}}